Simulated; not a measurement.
{"material": "amorphous SiO₂/largely crystalline HfO₂ with an oxide layer of 50% Eu and 50% La", "family": "dipole layers between amorphous silica and largely crystalline hafnia", "design": {"dopant": "La", "codopant": "Eu", "share": 50}, "added_cations_1e14_per_cm2": {"Eu": 3.63, "La": 3.63}, "method": "Learned potentials made this structure. NEP89 quenched the two films, and PET-MAD relaxed them, and then, with every mass set to 25 u, melted the middle of the stack at 5000 K, held it at 3200 K for 4.5 ps, cooled it to 1400 K in 9 ps and then to 100 K, and relaxed it. r²SCAN in VASP at 420 eV (PAW, Γ point, dipole correction) then relaxed it for up to 12 steps, towards 0.12 eV/Å. Atoms tagged 0 stayed where the potentials put them, and those tagged 2 moved as one body. A threshold shift is the vacuum step of a blank, which is the same stack with a layer of HfO₂, less this stack's. The learned potential is poor for open 4f shells, so it melted Y in place of Eu, and only the DFT relaxation tells the two apart. There Eu is trivalent, with its 4f electrons held in the core, so their levels are left out of the gap. Our DFT code has no PAW file of Eu, Gd or Yb with 4f in the core, so VASP calculated these cells. The undoped ones are our DFT code's.", "check_against_measurements": "This method missed its check: for six elements, differences between mean shifts were 0.32 V off, where 0.25 was allowed and predicting no change gives 0.44. That supports a large change's direction, and not its size. The other quantities are unchecked. No measured shift was compared for Eu.", "limits": "There is no silicon channel, gate metal or fixed charge, and the layer was put at the interface by hand. The potentials have no explicit long-range electrostatics. PET-MAD's energies favour large dipoles more than r²SCAN's do, so it probably exaggerates differences between layers. The slab's free faces can set its gap. The melt's height is fixed by an assumed volume for each oxide, which the added thickness mostly repeats.", "note": "This is one small glass. Its step scatters from glass to glass by 0.6 to 1.2 V, depending on the layer, so only the mean of many is a prediction. A state's shares are of its weight inside VASP's PAW spheres, and another division would give other shares.", "zero_of_the_shifts": "The blank only adds HfO₂ to HfO₂, which should shift nothing, yet its vacuum step lies 0.26 ± 0.05 V from that of the stack with no layer, for an unknown cause. So the zero of these shifts is unsure by about that much, and those from the blank were mostly more negative than the measured ones.", "threshold_shift_of_all_cells_V": {"mean": -0.536, "standard_error": 0.068, "cells": 127, "mean_from_the_stack_with_no_layer": -0.275}, "r2SCAN": {"vacuum_step_hafnia_less_silica_eV": -1.845, "slab_gap_eV": 4.058, "highest_filled_state_shares": {"O": 0.91, "Si": 0.0, "Hf": 0.04, "Eu": 0.02, "La": 0.02}, "lowest_empty_state_shares": {"O": 0.15, "Si": 0.0, "Hf": 0.85, "Eu": 0.0, "La": 0.0}, "threshold_shift_V": 0.201, "largest_force_left_eV_per_angstrom": 0.173, "dopants": {"Eu": {"effective_coordination_number": 4.96, "oxygen_bond_angstrom": 2.282, "share_of_its_oxygens_on_Si": 0.55, "share_of_its_oxygens_on_Hf": 0.55}, "La": {"effective_coordination_number": 5.13, "oxygen_bond_angstrom": 2.43, "share_of_its_oxygens_on_Si": 0.45, "share_of_its_oxygens_on_Hf": 0.6}}, "Si_O_Si_bridges": 38, "oxygens_on_one_Si": 20, "O_O_bonds": 0}, "structure_from_the_learned_potentials": {"cell_angstrom": [10.5, 10.5, 29.0], "elements": "O Si Si O O Si Si O O Si O O Si O O O O O Si O O O O O O O O O Si O O Si O O O Si Si O O O Si O O O Si O O Si O O Si Si Si O Si O O O O Si O O Si Si Si O Si Si O O O O O O Hf O Hf Hf O O O O Hf Hf O Hf O O O O O O Hf Hf O O Hf Hf O O Hf O O Hf Hf O O O O Hf Hf O O Hf O O Hf O O O O O Hf O O Hf O Hf O Hf O O O O Hf O O O Hf O O O O Hf O Eu O O O La O O O La Eu La Eu O Eu O La O O O", "tags": "01110100000101101000111101010101000000001111011110100011100101011101100111221122212122111222121122112212222111121121112212121211122222121122112111111111111111111111", "positions_angstrom": [[0.079, 10.281, 7.534], [4.888, 1.828, 16.085], [7.031, 6.16, 9.88], [0.711, 3.521, 9.693], [1.404, 2.57, 7.331], [7.1, 3.202, 9.02], [5.028, 10.358, 6.899], [2.867, 2.865, 5.22], [10.083, 4.404, 7.554], [9.795, 4.608, 5.943], [2.537, 8.238, 8.303], [6.136, 2.034, 9.579], [1.362, 2.436, 5.709], [1.086, 9.069, 11.207], [4.291, 0.395, 10.66], [9.0, 10.304, 5.375], [6.611, 6.967, 13.664], [5.268, 10.115, 8.478], [1.043, 3.939, 8.13], [8.203, 4.44, 5.592], [9.09, 9.007, 9.178], [5.628, 7.031, 10.03], [3.41, 1.442, 15.542], [0.089, 6.945, 10.172], [4.459, 1.349, 6.595], [4.167, 9.661, 18.088], [0.972, 0.906, 5.319], [2.92, 7.424, 10.693], [0.024, 10.211, 5.897], [9.3, 6.579, 13.318], [4.045, 9.175, 6.366], [0.435, 1.719, 13.353], [6.815, 3.069, 7.375], [0.403, 8.743, 5.376], [2.076, 5.134, 7.736], [9.358, 0.05, 8.587], [3.682, 5.298, 7.958], [0.218, 3.483, 5.182], [10.279, 6.094, 5.493], [7.656, 1.917, 5.256], [4.233, 6.378, 10.645], [10.089, 2.073, 11.963], [8.549, 3.199, 9.877], [1.983, 2.18, 13.352], [0.621, 7.326, 6.116], [3.83, 5.25, 9.567], [0.417, 0.078, 13.527], [5.717, 0.477, 9.911], [6.971, 10.318, 10.671], [2.228, 7.192, 5.905], [9.954, 3.254, 10.743], [4.264, 2.882, 6.067], [7.805, 0.562, 6.121], [8.265, 0.832, 7.666], [3.246, 0.195, 18.978], [5.919, 0.631, 15.807], [6.566, 4.703, 9.361], [6.435, 10.212, 6.116], [4.238, 3.925, 7.324], [0.035, 5.528, 12.982], [4.31, 6.599, 7.204], [1.233, 6.535, 12.47], [3.308, 7.849, 6.914], [7.749, 6.037, 12.954], [9.659, 7.477, 8.931], [9.805, 0.822, 9.88], [7.058, 3.302, 5.804], [1.298, 7.474, 11.146], [10.075, 4.543, 11.778], [5.545, 3.432, 5.187], [0.199, 7.421, 7.7], [7.676, 6.155, 11.35], [7.044, 5.541, 17.934], [10.216, 2.232, 14.717], [4.146, 3.803, 22.292], [0.264, 3.806, 23.766], [5.63, 5.608, 19.614], [3.302, 3.679, 18.254], [5.561, 5.558, 21.809], [3.032, 5.553, 22.004], [2.706, 0.302, 23.815], [3.724, 5.938, 14.965], [6.81, 2.052, 23.392], [8.403, 3.909, 18.436], [8.283, 5.553, 22.004], [6.81, 9.051, 23.392], [1.693, 4.016, 19.471], [4.295, 5.42, 17.985], [9.708, 5.62, 18.158], [7.955, 7.301, 23.816], [5.515, 3.806, 23.764], [5.559, 2.056, 21.807], [4.593, 7.26, 13.749], [1.561, 9.05, 23.394], [3.729, 8.891, 13.195], [9.71, 3.749, 20.138], [1.56, 5.552, 23.395], [4.147, 7.303, 22.293], [6.974, 4.028, 19.877], [7.719, 2.015, 18.277], [1.56, 2.052, 23.392], [0.265, 0.306, 23.766], [8.128, 7.526, 16.171], [9.398, 3.803, 22.292], [9.397, 7.304, 22.292], [0.264, 7.307, 23.768], [0.31, 2.057, 21.809], [2.013, 3.879, 16.582], [1.964, 9.875, 19.417], [0.468, 5.628, 19.706], [6.887, 9.361, 15.638], [3.033, 9.052, 22.004], [4.361, 3.821, 20.074], [10.427, 3.643, 15.994], [7.956, 0.302, 23.815], [10.276, 2.653, 17.848], [5.686, 8.994, 19.617], [4.795, 2.276, 17.701], [2.705, 7.3, 23.817], [3.032, 2.054, 22.003], [6.904, 7.321, 19.724], [8.282, 9.053, 22.004], [0.399, 8.799, 19.696], [2.706, 3.802, 23.818], [6.941, 9.048, 17.885], [9.396, 0.304, 22.291], [4.342, 0.359, 20.183], [8.36, 0.111, 18.353], [9.9, 0.409, 19.861], [4.146, 0.304, 22.291], [5.514, 0.307, 23.765], [0.311, 5.557, 21.81], [8.282, 2.054, 22.002], [5.514, 7.306, 23.768], [8.251, 7.251, 18.166], [0.311, 9.056, 21.808], [0.599, 4.814, 14.338], [4.426, 7.349, 20.112], [6.811, 5.552, 23.394], [5.561, 9.056, 21.809], [1.513, 7.181, 19.046], [2.49, 1.661, 18.754], [7.956, 3.802, 23.817], [0.574, 2.201, 19.598], [8.239, 6.661, 8.89], [2.802, 9.617, 9.872], [8.044, 9.45, 13.978], [7.594, 4.621, 13.654], [5.09, 3.297, 15.354], [8.956, 10.089, 11.696], [6.986, 0.05, 19.892], [4.422, 5.933, 12.163], [9.672, 8.842, 18.138], [9.974, 8.9, 15.274], [2.632, 10.361, 14.231], [6.563, 5.171, 15.599], [5.989, 2.072, 19.674], [5.183, 8.146, 15.619], [2.998, 3.801, 14.626], [1.857, 8.899, 15.719], [3.283, 7.591, 17.01], [8.585, 10.394, 16.383], [9.62, 7.225, 20.216], [8.544, 4.054, 16.349]]}, "structure_after_r2SCAN": {"cell_angstrom": [10.5, 10.5, 29.0], "elements": "O Si Si O O Si Si O O Si O O Si O O O O O Si O O O O O O O O O Si O O Si O O O Si Si O O O Si O O O Si O O Si O O Si Si Si O Si O O O O Si O O Si Si Si O Si Si O O O O O O Hf O Hf Hf O O O O Hf Hf O Hf O O O O O O Hf Hf O O Hf Hf O O Hf O O Hf Hf O O O O Hf Hf O O Hf O O Hf O O O O O Hf O O Hf O Hf O Hf O O O O Hf O O O Hf O O O O Hf O Eu O O O La O O O La Eu La Eu O Eu O La O O O", "tags": "01110100000101101000111101010101000000001111011110100011100101011101100111221122212122111222121122112212222111121121112212121211122222121122112111111111111111111111", "positions_angstrom": [[0.079, 10.281, 7.534], [4.861, 2.118, 15.754], [6.988, 6.239, 9.748], [0.703, 3.536, 9.687], [1.404, 2.57, 7.331], [7.041, 3.238, 9.007], [5.028, 10.358, 6.899], [2.867, 2.865, 5.22], [10.083, 4.404, 7.554], [9.795, 4.608, 5.943], [2.537, 8.238, 8.303], [6.084, 2.073, 9.576], [1.362, 2.436, 5.709], [1.069, 9.136, 11.195], [4.102, 0.54, 10.526], [9.0, 10.304, 5.375], [6.632, 7.174, 13.497], [5.268, 10.115, 8.478], [1.043, 3.939, 8.13], [8.203, 4.44, 5.592], [9.024, 9.018, 9.127], [5.593, 7.106, 9.89], [3.382, 1.762, 15.195], [0.064, 7.026, 10.141], [4.459, 1.349, 6.595], [4.129, 9.927, 17.834], [0.972, 0.906, 5.319], [2.915, 7.512, 10.606], [0.024, 10.211, 5.897], [9.324, 6.842, 13.115], [4.045, 9.175, 6.366], [0.337, 1.895, 13.201], [6.815, 3.069, 7.375], [0.403, 8.743, 5.376], [2.076, 5.134, 7.736], [9.358, 0.05, 8.587], [3.682, 5.298, 7.958], [0.218, 3.483, 5.182], [10.279, 6.094, 5.493], [7.656, 1.917, 5.256], [4.212, 6.483, 10.561], [9.898, 2.234, 11.895], [8.514, 3.248, 9.793], [1.859, 2.4, 13.042], [0.621, 7.326, 6.116], [3.814, 5.274, 9.566], [0.337, 0.256, 13.365], [5.59, 0.526, 9.891], [6.799, 10.358, 10.713], [2.228, 7.192, 5.905], [9.883, 3.383, 10.681], [4.264, 2.882, 6.067], [7.805, 0.562, 6.121], [8.265, 0.832, 7.666], [3.217, 0.468, 18.711], [5.859, 0.881, 15.534], [6.525, 4.748, 9.333], [6.435, 10.212, 6.116], [4.238, 3.925, 7.324], [-0.006, 5.703, 12.833], [4.31, 6.599, 7.204], [1.289, 6.581, 12.36], [3.308, 7.849, 6.914], [7.778, 6.268, 12.788], [9.622, 7.495, 8.892], [9.876, 0.805, 9.859], [7.058, 3.302, 5.804], [1.325, 7.552, 11.059], [10.015, 4.706, 11.653], [5.545, 3.432, 5.187], [0.199, 7.421, 7.7], [7.681, 6.365, 11.193], [7.059, 5.817, 17.719], [10.212, 2.386, 14.614], [4.128, 4.081, 22.015], [0.246, 4.084, 23.49], [5.619, 5.881, 19.356], [3.278, 3.979, 17.974], [5.543, 5.836, 21.532], [3.013, 5.831, 21.727], [2.687, 0.58, 23.538], [3.695, 6.243, 14.808], [6.791, 2.33, 23.116], [8.411, 4.176, 18.227], [8.265, 5.831, 21.727], [6.792, 9.33, 23.116], [1.673, 4.296, 19.201], [4.313, 5.688, 17.723], [9.714, 5.884, 17.92], [7.937, 7.579, 23.539], [5.496, 4.084, 23.487], [5.54, 2.334, 21.53], [4.628, 7.484, 13.565], [1.542, 9.328, 23.117], [3.761, 9.048, 12.927], [9.721, 4.028, 19.892], [1.542, 5.83, 23.118], [4.129, 7.581, 22.016], [6.968, 4.318, 19.636], [7.745, 2.288, 18.046], [1.542, 2.33, 23.115], [0.246, 0.584, 23.489], [8.129, 7.794, 15.982], [9.379, 4.081, 22.015], [9.378, 7.582, 22.016], [0.245, 7.585, 23.492], [0.291, 2.335, 21.532], [2.017, 4.148, 16.341], [1.897, 10.222, 19.173], [0.468, 5.903, 19.453], [6.855, 9.628, 15.469], [3.014, 9.33, 21.727], [4.331, 4.13, 19.812], [10.432, 3.843, 15.82], [7.937, 0.58, 23.538], [10.286, 2.872, 17.654], [5.662, 9.258, 19.364], [4.757, 2.612, 17.353], [2.687, 7.578, 23.54], [3.014, 2.333, 21.726], [6.878, 7.6, 19.48], [8.264, 9.332, 21.727], [0.386, 9.077, 19.44], [2.688, 4.08, 23.541], [6.922, 9.314, 17.658], [9.378, 0.582, 22.014], [4.303, 0.603, 19.929], [8.347, 0.386, 18.149], [9.864, 0.679, 19.651], [4.127, 0.582, 22.014], [5.495, 0.585, 23.488], [0.293, 5.835, 21.533], [8.264, 2.332, 21.726], [5.495, 7.584, 23.491], [8.244, 7.511, 17.95], [0.292, 9.334, 21.531], [0.519, 4.995, 14.198], [4.412, 7.621, 19.854], [6.792, 5.83, 23.117], [5.542, 9.334, 21.532], [1.483, 7.474, 18.794], [2.513, 1.962, 18.496], [7.938, 4.08, 23.54], [0.604, 2.463, 19.37], [8.215, 6.672, 8.745], [2.494, 9.9, 9.655], [7.996, 9.662, 13.832], [7.676, 4.848, 13.487], [5.122, 3.556, 14.987], [8.804, 10.158, 11.67], [6.96, 0.305, 19.645], [4.444, 6.046, 12.087], [9.663, 9.13, 17.89], [9.981, 9.198, 15.17], [2.636, 10.586, 13.893], [6.579, 5.386, 15.4], [5.933, 2.346, 19.366], [5.179, 8.422, 15.392], [2.98, 4.085, 14.265], [1.848, 9.156, 15.473], [3.269, 7.819, 16.731], [8.531, 10.695, 16.187], [9.606, 7.504, 19.946], [8.559, 4.295, 16.166]]}, "run_times": ["melt and quench of 2 cells with the learned potential PET-MAD, 64 runs (164 atoms): 2,066 to 4,894 s each on 4 vCPUs (AMD EPYC, Intel Xeon).", "r²SCAN relaxation in VASP, 127 runs (164 atoms): 2,316 to 6,812 s each on 16 vCPUs (AMD EPYC, Intel Xeon).", "HSE06 single point in VASP, 4 runs (164 atoms): 1,960 to 2,099 s each on 16 vCPUs (AMD EPYC)."]}